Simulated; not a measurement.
{"formula": "EuNb2O6", "space_group": "Pnma", "property": "Bader charges", "method": {"name": "r²SCAN, with Bader's analysis of the density", "program": "our DFT code", "known_error": "In our tests on over 100 crystals, our DFT code's and VASP's mean charges of an element differed by 0.01 e in the median, and by about 0.3 e at most, in perchlorates, where our DFT code's match a calculation with all the electrons."}, "notes": ["A Bader charge is not an oxidation state: in a salt it's usually smaller, and in an alloy it also counts how the atoms share the space.", "Our own script averages the atoms' charges, and gives any maximum of the density on a bond between two like atoms of a non-metal or metalloid to those atoms.", "The remaining notes are on the crystal's structure and ground state.", "r²SCAN can make the volume of a compound of divalent Eu 5% too small.", "r²SCAN puts europium's filled 4f states too high, so the real gap may be much wider than r²SCAN's.", "r²SCAN can choose the wrong magnetic order, or give one to a crystal that really has none."], "caution": "The crystal's structure or ground state is in some doubt; see the notes after the results.", "structure": {"cell": {"a": 11.141, "b": 7.622, "c": 5.469}, "sites": [["Eu", "4c", 0.0426, 0.25, 0.0434], ["Nb", "8d", 0.1427, 0.5053, 0.5341], ["O", "4c", 0.1458, 0.25, 0.4574], ["O", "4c", 0.3747, 0.25, 0.1462], ["O", "8d", 0.0252, 0.5387, 0.2748], ["O", "8d", 0.2103, 0.0539, 0.8712]], "relaxed_in": "r²SCAN", "starting_structure": "a calculated one from the Materials Project"}, "values": {"mean_charges_e": {"Eu": 1.83, "Nb": 2.82, "O": -1.25}, "mean_basin_volumes_Å3": {"Eu": 16.7, "Nb": 9.2, "O": 13.5}}, "ground_state": {"method": "r²SCAN", "program": "our DFT code", "energy_above_hull_meV_per_atom": 0, "magnetic_order": "antiferromagnetic"}, "notes_on_the_results": {"notes": ["The remaining notes are on the crystal's structure and ground state.", "The crystal's relaxation began in space group P2_1/c with 36 atoms in the primitive cell, and ended within 0.03 Å of the higher symmetry of space group Pnma.", "Learned potentials relaxed some other structures of this formula and put them higher, and DFT didn't calculate them, so one may still be lower."]}, "run_times": {"this_property": ["Our DFT code, r²SCAN single point with Bader charges (36 atoms, 200 k-points, spin-polarised): 7.7 min on 16 vCPUs (AMD EPYC)."]}}